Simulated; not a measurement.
{"material": "amorphous SiO₂/largely crystalline HfO₂ with an oxide layer of 75% Ge and 25% Pa", "family": "dipole layers between amorphous silica and largely crystalline hafnia", "design": {"dopant": "Pa", "codopant": "Ge", "share": 75}, "added_cations_1e14_per_cm2": {"Ge": 5.44, "Pa": 1.81}, "method": "Learned potentials made this structure. NEP89 quenched the two films, and PET-MAD relaxed them, and then, with every mass set to 25 u, melted the middle of the stack at 5000 K, held it at 3200 K for 4.5 ps, cooled it to 1400 K in 9 ps and then to 100 K, and relaxed it. r²SCAN at 500 eV (PAW, Γ point, dipole correction) then relaxed it for up to 12 steps, towards 0.12 eV/Å. Atoms tagged 0 stayed where the potentials put them, and those tagged 2 moved as one body. The undoped stacks' and crystalline oxides' values were calculated beforehand in the DFT code, with the same PAW files. A threshold shift is the vacuum step of a blank, which is the same stack with a layer of HfO₂, less this stack's.", "check_against_measurements": "This method missed its check: for six elements, differences between mean shifts were 0.32 V off, where 0.25 was allowed and predicting no change gives 0.44. That supports a large change's direction, and not its size. The other quantities are unchecked. No measured shift was compared for Ge. No measured shift was compared for Pa.", "limits": "There is no silicon channel, gate metal or fixed charge, and the layer was put at the interface by hand. The potentials have no explicit long-range electrostatics. PET-MAD's energies favour large dipoles more than r²SCAN's do, so it probably exaggerates differences between layers. The slab's free faces can set its gap. The melt's height is fixed by an assumed volume for each oxide, which the added thickness mostly repeats.", "note": "This is one small glass. Its step scatters from glass to glass by 0.6 to 1.2 V, depending on the layer, so only the mean of many is a prediction. A state's shares are as the DFT code divides it among the atoms, and another division would give other shares.", "zero_of_the_shifts": "The blank only adds HfO₂ to HfO₂, which should shift nothing, yet its vacuum step lies 0.26 ± 0.05 V from that of the stack with no layer, for an unknown cause. So the zero of these shifts is unsure by about that much, and those from the blank were mostly more negative than the measured ones. This layer's mean shift is negative from the blank and positive from the stack with no layer, so the calculation doesn't show which way it moves a threshold.", "threshold_shift_of_all_cells_V": {"mean": -0.126, "standard_error": 0.066, "cells": 125, "mean_from_the_stack_with_no_layer": 0.135}, "r2SCAN": {"vacuum_step_hafnia_less_silica_eV": -0.915, "slab_gap_eV": 2.45, "highest_filled_state_shares": {"O": 0.93, "Si": 0.0, "Hf": 0.07, "Ge": 0.0, "Pa": 0.0}, "lowest_empty_state_shares": {"O": 0.1, "Si": 0.0, "Hf": 0.01, "Ge": 0.0, "Pa": 0.89}, "threshold_shift_V": -0.61, "largest_force_left_eV_per_angstrom": 0.068, "dopants": {"Ge": {"effective_coordination_number": 4.13, "oxygen_bond_angstrom": 1.771, "share_of_its_oxygens_on_Si": 0.39, "share_of_its_oxygens_on_Hf": 0.52}, "Pa": {"effective_coordination_number": 4.64, "oxygen_bond_angstrom": 2.138, "share_of_its_oxygens_on_Si": 0.33, "share_of_its_oxygens_on_Hf": 0.67}}, "Si_O_Si_bridges": 41, "oxygens_on_one_Si": 14, "O_O_bonds": 0}, "structure_from_the_learned_potentials": {"cell_angstrom": [10.5, 10.5, 29.0], "elements": "O Si Si O O O Si O O O O Si O Si Si O Si Si O O O Si Si O O O O O O O O O Si O O O Si Si O O O Si O O O O Si O Si O Si O O O O Si O O Si Si O O Si Si O O Si O Si O O O Hf O O Hf O O Hf O O O Hf Hf Hf O O Hf O O Hf O O Hf O O O Hf O O O O O O Hf Hf O O O O O O O O O O O Hf Hf O O O O O O Hf Hf O O Hf O O Hf Hf Hf O O O O Hf O Hf Hf Hf O O O O O O O O O Ge O Ge Ge O O O Pa Pa Ge Ge O Ge O O O", "tags": "1101111001111010111110111011011110010100000000110000011001111100100100001221221122211221221112221111111221112112122212211121221222112222211112211111111111111111111111111", "positions_angstrom": [[1.267, 2.483, 9.555], [1.667, 8.036, 9.267], [0.545, 3.571, 8.654], [7.194, 9.074, 19.587], [0.06, 4.675, 9.753], [7.754, 2.495, 11.719], [4.9, 3.841, 13.358], [4.433, 6.752, 5.068], [5.133, 9.379, 5.564], [5.975, 9.518, 10.017], [4.857, 5.496, 9.29], [9.999, 6.07, 10.32], [7.033, 2.285, 16.339], [8.955, 9.348, 6.704], [7.427, 0.092, 13.678], [5.259, 4.156, 5.124], [7.18, 9.031, 11.019], [0.902, 5.051, 16.54], [8.533, 9.177, 10.149], [5.544, 1.722, 10.17], [2.247, 5.008, 15.661], [8.358, 6.497, 7.958], [2.436, 9.952, 11.67], [5.448, 3.742, 11.852], [0.601, 8.958, 15.548], [4.256, 7.725, 7.505], [8.684, 6.474, 9.5], [7.251, 7.593, 11.738], [6.817, 6.023, 7.881], [3.328, 10.004, 15.062], [1.85, 1.022, 18.269], [4.407, 6.828, 15.725], [6.059, 0.473, 9.235], [9.848, 2.943, 7.68], [9.446, 10.3, 7.918], [1.364, 9.484, 12.77], [4.066, 5.213, 5.502], [0.715, 1.674, 10.856], [5.896, 3.523, 7.534], [5.955, 1.586, 5.608], [10.474, 4.151, 5.391], [6.244, 3.152, 5.988], [1.408, 8.662, 7.741], [2.59, 8.597, 5.5], [10.284, 9.016, 5.779], [8.441, 7.936, 7.278], [6.434, 2.933, 10.87], [10.119, 0.645, 10.295], [6.064, 0.06, 6.222], [7.864, 3.404, 5.801], [1.165, 8.214, 6.208], [2.559, 4.74, 5.054], [1.379, 4.453, 7.557], [7.626, 0.927, 9.172], [2.053, 0.993, 11.393], [1.242, 4.994, 6.006], [0.971, 6.608, 6.037], [2.576, 6.702, 9.138], [8.98, 2.522, 12.785], [8.957, 0.043, 9.401], [3.955, 9.929, 12.254], [6.963, 4.002, 9.772], [9.262, 3.897, 6.466], [3.867, 6.323, 8.294], [2.336, 9.143, 10.249], [5.434, 0.229, 7.722], [4.122, 8.143, 5.907], [0.427, 7.39, 10.096], [6.134, 4.733, 8.595], [9.126, 5.378, 7.108], [7.634, 10.082, 6.065], [3.843, 5.244, 7.101], [3.893, 1.963, 18.368], [5.521, 7.699, 22.129], [5.52, 10.422, 21.936], [0.356, 2.4, 18.48], [9.021, 7.698, 22.128], [7.273, 5.212, 23.891], [0.19, 7.656, 18.671], [9.002, 1.254, 18.19], [9.023, 10.422, 21.936], [0.27, 2.772, 23.941], [9.021, 3.92, 23.518], [8.889, 5.038, 19.78], [7.154, 2.457, 18.673], [3.77, 5.213, 23.891], [9.019, 2.448, 22.128], [2.219, 10.154, 16.686], [3.77, 8.021, 23.943], [7.27, 2.771, 23.946], [9.097, 10.372, 19.841], [0.175, 1.128, 20.246], [5.947, 0.636, 14.275], [9.022, 9.169, 23.519], [0.272, 8.021, 23.942], [0.272, 10.463, 23.893], [0.271, 6.361, 20.279], [1.888, 5.01, 19.81], [9.501, 5.809, 11.84], [3.773, 8.88, 20.268], [7.303, 6.399, 20.339], [5.71, 6.742, 18.485], [1.23, 5.88, 17.965], [0.27, 5.213, 23.891], [2.022, 3.919, 23.517], [6.31, 7.329, 15.47], [3.689, 5.832, 20.211], [7.276, 3.881, 20.143], [7.271, 10.462, 23.893], [3.77, 1.056, 20.307], [7.484, 1.132, 20.308], [9.023, 5.172, 21.933], [0.08, 3.847, 19.855], [2.022, 10.421, 21.936], [5.522, 5.173, 21.935], [5.522, 2.448, 22.13], [0.316, 9.032, 20.139], [5.522, 3.919, 23.518], [7.27, 6.584, 22.417], [4.162, 2.033, 16.422], [8.829, 6.724, 18.447], [5.277, 3.542, 18.663], [2.022, 2.447, 22.128], [5.776, 1.012, 18.472], [3.771, 2.772, 23.944], [3.771, 1.332, 22.419], [5.583, 5.222, 19.782], [7.272, 8.02, 23.945], [2.02, 5.172, 21.934], [2.021, 9.168, 23.518], [10.105, 5.749, 15.868], [1.743, 8.745, 18.018], [0.27, 6.583, 22.416], [5.522, 9.169, 23.519], [0.27, 1.333, 22.418], [2.021, 7.699, 22.126], [3.771, 10.463, 23.894], [2.416, 3.367, 18.886], [0.425, 0.824, 16.278], [2.219, 9.988, 19.813], [8.63, 1.198, 13.761], [7.27, 1.333, 22.419], [3.77, 6.584, 22.417], [5.311, 10.046, 19.804], [9.472, 9.228, 18.025], [7.173, 10.175, 12.174], [6.151, 3.806, 14.482], [4.238, 2.478, 13.906], [4.034, 5.195, 13.456], [5.603, 8.526, 13.998], [9.038, 3.708, 13.856], [8.598, 3.901, 17.998], [7.963, 9.493, 14.726], [4.557, 9.869, 13.884], [0.476, 3.521, 16.826], [3.221, 6.088, 14.724], [7.233, 7.592, 18.572], [6.948, 5.619, 16.484], [10.417, 2.465, 12.029], [9.732, 8.046, 13.318], [9.2, 10.322, 16.262], [8.301, 4.416, 15.732], [8.523, 6.917, 12.782], [0.838, 8.304, 13.933], [2.109, 7.123, 13.85], [5.48, 2.262, 15.309], [3.777, 10.23, 18.095], [7.649, 6.341, 14.172], [7.164, 8.403, 16.934]]}, "structure_after_r2SCAN": {"cell_angstrom": [10.5, 10.5, 29.0], "elements": "O Si Si O O O Si O O O O Si O Si Si O Si Si O O O Si Si O O O O O O O O O Si O O O Si Si O O O Si O O O O Si O Si O Si O O O O Si O O Si Si O O Si Si O O Si O Si O O O Hf O O Hf O O Hf O O O Hf Hf Hf O O Hf O O Hf O O Hf O O O Hf O O O O O O Hf Hf O O O O O O O O O O O Hf Hf O O O O O O Hf Hf O O Hf O O Hf Hf Hf O O O O Hf O Hf Hf Hf O O O O O O O O O Ge O Ge Ge O O O Pa Pa Ge Ge O Ge O O O", "tags": "1101111001111010111110111011011110010100000000110000011001111100100100001221221122211221221112221111111221112112122212211121221222112222211112211111111111111111111111111", "positions_angstrom": [[1.221, 2.462, 9.569], [1.649, 8.029, 9.256], [0.545, 3.571, 8.654], [7.019, 8.905, 19.507], [0.067, 4.675, 9.76], [7.605, 2.435, 11.738], [4.686, 3.752, 13.295], [4.433, 6.752, 5.068], [5.133, 9.379, 5.564], [5.939, 9.488, 10.012], [4.859, 5.504, 9.287], [9.991, 6.061, 10.334], [6.779, 2.238, 16.272], [8.955, 9.348, 6.704], [7.324, 0.048, 13.685], [5.259, 4.156, 5.124], [7.139, 8.966, 10.995], [0.651, 4.916, 16.458], [8.496, 9.125, 10.13], [5.472, 1.684, 10.132], [1.987, 4.843, 15.553], [8.358, 6.497, 7.958], [2.351, 9.941, 11.623], [5.262, 3.655, 11.8], [0.479, 8.95, 15.399], [4.256, 7.725, 7.505], [8.683, 6.451, 9.498], [7.144, 7.498, 11.653], [6.817, 6.023, 7.881], [3.239, 9.774, 14.94], [1.827, 0.815, 18.261], [4.051, 6.818, 15.544], [6.033, 0.439, 9.238], [9.848, 2.943, 7.68], [9.446, 10.3, 7.918], [1.265, 9.383, 12.663], [4.066, 5.213, 5.502], [0.64, 1.666, 10.866], [5.896, 3.523, 7.534], [5.955, 1.586, 5.608], [10.474, 4.151, 5.391], [6.244, 3.152, 5.988], [1.408, 8.662, 7.741], [2.59, 8.597, 5.5], [10.284, 9.016, 5.779], [8.441, 7.936, 7.278], [6.318, 2.9, 10.855], [10.09, 0.593, 10.305], [6.064, 0.06, 6.222], [7.864, 3.404, 5.801], [1.165, 8.214, 6.208], [2.559, 4.74, 5.054], [1.379, 4.453, 7.557], [7.6, 0.889, 9.197], [1.96, 0.999, 11.464], [1.242, 4.994, 6.006], [0.971, 6.608, 6.037], [2.574, 6.706, 9.133], [8.851, 2.484, 12.769], [8.931, -0.002, 9.403], [3.879, 9.885, 12.17], [6.91, 3.982, 9.799], [9.262, 3.897, 6.466], [3.867, 6.323, 8.294], [2.289, 9.192, 10.181], [5.434, 0.229, 7.722], [4.122, 8.143, 5.907], [0.423, 7.378, 10.107], [6.134, 4.733, 8.595], [9.126, 5.378, 7.108], [7.634, 10.082, 6.065], [3.843, 5.244, 7.101], [3.775, 1.799, 18.338], [5.324, 7.495, 22.032], [5.323, 10.218, 21.838], [0.321, 2.204, 18.39], [8.824, 7.494, 22.03], [7.076, 5.008, 23.793], [-0.029, 7.516, 18.537], [8.875, 1.15, 18.03], [8.826, 10.218, 21.839], [0.073, 2.568, 23.843], [8.824, 3.716, 23.42], [8.692, 4.885, 19.676], [6.995, 2.304, 18.574], [3.573, 5.009, 23.793], [8.822, 2.244, 22.03], [2.252, 10.0, 16.637], [3.573, 7.817, 23.845], [7.074, 2.567, 23.848], [8.899, 10.214, 19.714], [0.023, 0.926, 20.119], [5.806, 0.602, 14.157], [8.825, 8.965, 23.422], [0.074, 7.817, 23.844], [0.075, 10.259, 23.795], [0.064, 6.189, 20.16], [1.675, 4.857, 19.712], [9.467, 5.81, 11.853], [3.539, 8.662, 20.21], [7.107, 6.208, 20.242], [5.445, 6.61, 18.484], [1.037, 5.741, 17.862], [0.073, 5.009, 23.793], [1.825, 3.715, 23.42], [6.008, 7.181, 15.402], [3.484, 5.629, 20.123], [7.093, 3.695, 20.059], [7.074, 10.258, 23.795], [3.587, 0.832, 20.215], [7.383, 0.995, 20.197], [8.826, 4.968, 21.836], [-0.123, 3.669, 19.703], [1.825, 10.218, 21.838], [5.325, 4.969, 21.837], [5.325, 2.244, 22.032], [0.087, 8.832, 20.037], [5.325, 3.715, 23.42], [7.074, 6.38, 22.319], [3.957, 1.711, 16.354], [8.607, 6.601, 18.348], [5.082, 3.386, 18.557], [1.825, 2.243, 22.03], [5.609, 0.862, 18.474], [3.574, 2.568, 23.846], [3.574, 1.128, 22.321], [5.378, 5.041, 19.704], [7.075, 7.817, 23.847], [1.823, 4.969, 21.837], [1.824, 8.965, 23.421], [9.853, 5.647, 15.822], [1.538, 8.614, 17.902], [0.073, 6.379, 22.319], [5.325, 8.965, 23.422], [0.073, 1.129, 22.32], [1.824, 7.495, 22.028], [3.574, 10.259, 23.796], [2.231, 3.206, 18.779], [0.502, 0.79, 16.29], [1.998, 9.78, 19.756], [8.551, 1.146, 13.746], [7.073, 1.129, 22.321], [3.574, 6.38, 22.319], [5.085, 9.795, 19.708], [9.279, 9.115, 17.861], [7.18, 10.068, 12.189], [5.933, 3.717, 14.411], [4.006, 2.404, 13.872], [3.79, 5.091, 13.358], [5.586, 8.469, 13.89], [8.85, 3.667, 13.84], [8.278, 3.877, 17.864], [7.825, 9.564, 14.855], [4.487, 9.769, 13.786], [0.184, 3.406, 16.774], [2.904, 5.954, 14.592], [6.994, 7.428, 18.481], [6.56, 5.474, 16.367], [10.282, 2.452, 12.004], [9.487, 8.102, 13.274], [9.287, 10.326, 16.143], [8.024, 4.357, 15.689], [8.377, 6.856, 12.753], [0.647, 8.235, 13.797], [1.727, 6.887, 13.687], [5.25, 2.157, 15.248], [3.729, 9.945, 18.002], [7.49, 6.261, 14.133], [6.798, 8.201, 16.87]]}, "run_times": ["melt and quench of 2 cells with the learned potential PET-MAD, 64 runs (169 atoms): 3,075 to 6,263 s each on 4 vCPUs (AMD EPYC, Intel Xeon).", "r²SCAN relaxation, 128 runs (169 atoms): 196 to 2,552 s each on 16 vCPUs (AMD EPYC, Intel Xeon).", "HSE06 single point, 4 runs (169 atoms): 433 to 587 s each on 16 vCPUs (AMD EPYC)."]}